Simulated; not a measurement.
{"formula": "Ti2Rh3Zn2", "space_group": "C2/m", "property": "optical response and colour of a metal", "method": {"name": "r²SCAN", "program": "dft", "known_error": "In our tests on 21 metals, its reflectance near 633 nm missed the measured one by 4 percentage points in the median, but by 19 to 28 in copper, TiN and AuAl₂, and in an earlier test by 38 in VN."}, "notes": ["The spectrum is that of independent particles, without local fields or spin–orbit coupling. The free electrons' damping isn't calculated, but taken as 0.1 eV. The transitions between bands are smeared by 0.1 eV, and their lifetimes, which would smooth peaks and dips, are left out.", "A reflectance is a flat surface's at normal incidence, and the colour is that of its mirror reflection in daylight. They and ε are means over polarisations. The film is free-standing and has that mean ε, and the sunlight is AM1.5G. The sphere is far smaller than the wavelength, and a value for a range is a mean over photon energy. The dip is the lowest clear local minimum from 390 to 750 nm, and its place is only rough.", "The lowest plasmon is taken as the first energy at which ε₁ rises through zero with an ε₂ under 2, or under 5 if that zero is sharp. The strongest peak of energy loss can lie far higher. Over 8 eV ε₁ often grazes zero, so the plasmon can be many eV wide, and another zero could have counted. Its energy hasn't been tested against measurement."], "structure": {"cell": {"a": 7.375, "b": 4.341, "c": 7.036, "beta": 116.12}, "sites": [["Ti", "4i", 0.2676, 0, 0.8443], ["Rh", "2a", 0, 0, 0], ["Rh", "4i", 0.443, 0, 0.2563], ["Zn", "4i", 0.1664, 0, 0.4108]], "relaxed_in": "r²SCAN", "starting_structure": "a calculated one from the Alexandria database"}, "values": {"unscreened_plasma_energy_of_free_electrons_eV": 3.72, "least_unscreened_plasma_energy_over_polarisations_eV": 3.43, "polarisation_of_plasmon_and_onset": "in the direction in which the crystal conducts best", "lowest_plasmon_eV": 12.17, "interband_onset_eV": null, "reflectance_percent": {"450 nm": 52, "550 nm": 49, "633 nm": 51, "650 nm": 51}, "permittivity_at_633_nm": {"ε1": 8.4, "ε2": 22}, "dip_in_reflectance": {"wavelength_nm": 560, "reflectance_percent": 49}, "interband_ε2": {"0.5 eV": 14, "0.75 eV": 32, "1 eV": 31, "1.25 eV": 31, "1.5 eV": 27, "2 eV": 21, "3 eV": 27, "5 eV": 9.9}, "colour_CIELAB": {"L*": 76, "a*": 1, "b*": -3, "C*": 3}, "sunlight_absorbed_by_an_opaque_piece_percent": 46, "daylight_through_a_10_nm_film_percent": 20, "width_of_hyperbolic_range_eV": 0.0, "absorption_of_a_small_sphere_in_water_um2_per_um3": {"400 to 700 nm": 9.1, "700 to 1350 nm": 4.2}, "mean_interband_ε2_from_800_to_2500_nm": 29}, "ground_state": {"method": "r²SCAN", "program": "dft", "energy_above_hull_meV_per_atom": 88, "magnetic_order": "none"}, "notes_on_the_results": {"notes": ["The free electrons' plasma energy is 3.72 eV (4.1 at 16° from c, 3.6 along b and 3.4 at 10° from a). The plasmon is given for light polarised in the direction in which the crystal conducts best. That polarisation's ε₁ first rises through zero at 0.56 eV, but with an ε₂ of 38 that is too damped to count as a plasmon. The lowest zero that is sharp, or has little loss, is the plasmon at 12.17 eV.", "Up to 8 eV, the mean ε₂ of the transitions between bands has local peaks of 32 at 0.9 eV and 27 at 3.0 eV. For light polarised in the direction in which the crystal conducts best, the ε₂ of the transitions between bands is already over 1 at 0.3 eV, the lowest energy that is looked at, so no onset is given. A clear window, in which it stays under 1 just above the plasmon, is looked for only where the plasmon lies under 5 eV.", "At 633 nm, depending on the polarisation, the reflectance runs from 48 to 53%, a contrast of 5 points.", "The absorption of a small sphere of it in water has no strong, clear peak between 0.5 and 5 eV, but rises to 52 μm² per μm³ by 5 eV. The sphere's plasmon needs ε₁ near −3.5 and a small ε₂.", "From 0.48 eV to 0.58 eV, ε₁ is negative for one polarisation and positive for another, and that is the widest of several such stretches. But to count as hyperbolic it has to be larger in size than ε₂ in both, and no such range is 0.05 eV wide. Within that stretch it comes nearest at 0.51 eV, where ε is −12 + 32i at 38° from c and 9.2 + 23i at 12° from a."]}, "run_times": {"this_property": ["r²SCAN single point with independent-particle optics (7 atoms, 600 k-points, 107 bands, k·p interpolation between the k-points): 2.0 min on 4 vCPUs (AMD EPYC)."]}}